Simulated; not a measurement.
{"formula": "K3Mo2Cl9", "space_group": "P6_3/m", "property": "band gap", "method": {"name": "HSE06, without phonons or spin–orbit coupling", "program": "dft", "known_error": "In our one test on a magnet of a 4d or 5d metal HSE06's gap was about 2 eV wider than the measured one, and in 44 magnetic insulators of 3d metals it missed by 0.7 eV on average."}, "notes": ["Excitations within a partly filled d shell can absorb light far below this gap.", "An atomic sphere holds only a third to three quarters of a 4d or 5d ion's spin.", "The remaining notes are on the crystal's structure and ground state.", "r²SCAN+U+rVV10 can choose the wrong magnetic order, or give one to a crystal that really has none."], "caution": "The crystal's structure or ground state is in some doubt; see the notes after the results.", "structure": {"cell": {"a": 6.967, "c": 17.639}, "sites": [["K", "2a", 0, 0, 0.25], ["K", "4f", "1/3", "2/3", 0.0611], ["Mo", "4f", "1/3", "2/3", 0.6616], ["Cl", "6h", -0.0046, 0.4574, 0.25], ["Cl", "12i", 0.1245, 0.3378, 0.5868]], "relaxed_in": "r²SCAN+U+rVV10 (U = 2.7 eV on Mo)", "starting_structure": "a measured one from the Crystallography Open Database"}, "values": {"band_gap_eV": 3.6, "gap_type": "indirect", "valence_top_at": "M", "conduction_bottom_at": "Γ", "least_direct_gap_eV": 3.67, "least_direct_gap_at": "M", "sizes_of_the_largest_moments_within_atomic_spheres_μB": {"Mo": 1.96}}, "ground_state": {"method": "r²SCAN+U+rVV10", "program": "dft", "energy_above_hull_meV_per_atom": 16, "band_gap_eV": 3.67, "magnetic_order": "antiferromagnetic"}, "notes_on_the_results": {"notes": ["The remaining notes are on the crystal's structure and ground state.", "Its cell's c ends 6% longer than in the measured structure from which it began, which is beyond the usual error.", "The gap in r²SCAN+U+rVV10 may be too narrow, but a U on Mo or W can also open a gap in a crystal that is really a metal.", "A U works against bonds between atoms of Mo or W, and favours moments in their place: in our tests with r²SCAN, it removed the pairs of MoO₂'s measured structure, and took the real La₂Mo₂O₇ from 9 to 67 meV per atom above the hull. Here such atoms have moments and lie near enough to bond, so those moments, the structure and any gap may be false, and the crystal may seem more stable than it is."]}, "run_times": {"this_property": ["HSE06 single point with band energies (28 atoms, 18 k-points, bands at 2 k-points, spin-polarised): 91 s on 32 vCPUs (AMD EPYC).", "PBEsol+U single point (28 atoms, 9 k-points, spin-polarised): 31 s on 4 vCPUs (AMD EPYC).", "HSE06 single point (28 atoms, 18 k-points, spin-polarised): 3.2 min on 32 vCPUs (AMD EPYC).", "Together these used 2.6 vCPU-hours."]}}